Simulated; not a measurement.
{"material": "amorphous SiO₂/largely crystalline HfO₂ with an oxide layer of 50% Dy and 50% Sr", "family": "dipole layers between amorphous silica and largely crystalline hafnia", "design": {"dopant": "Dy", "codopant": "Sr", "share": 50}, "added_cations_1e14_per_cm2": {"Dy": 3.63, "Sr": 3.63}, "method": "Learned potentials made this structure. NEP89 quenched the two films, and PET-MAD relaxed them, and then, with every mass set to 25 u, melted the middle of the stack at 5000 K, held it at 3200 K for 4.5 ps, cooled it to 1400 K in 9 ps and then to 100 K, and relaxed it. r²SCAN in our DFT code at 500 eV (PAW, Γ point, dipole correction) then relaxed it for up to 12 steps, towards 0.12 eV/Å. Atoms tagged 0 stayed where the potentials put them, and those tagged 2 moved as one body. The undoped stacks' and crystalline oxides' values were calculated beforehand in our DFT code, with the same PAW files. A threshold shift is the vacuum step of a blank, which is the same stack with a layer of HfO₂, less this stack's. The learned potential is poor for open 4f shells, so it melted Y in place of Dy, and only the DFT relaxation tells the two apart. There Dy is trivalent, with its 4f electrons held in the core, so their levels are left out of the gap.", "check_against_measurements": "This method missed its check: for six elements, differences between mean shifts were 0.32 V off, where 0.25 was allowed and predicting no change gives 0.44. That supports a large change's direction, and not its size. The other quantities are unchecked. Measured with Dy alone, in other stacks: about −0.25 V from a 1 nm cap, of which an unknown share reached the interface (Van Elshocht et al., Journal of Vacuum Science and Technology B 27, 209, 2009). Measured with Sr alone, in other stacks: the most negative of five caps of unknown dose (Kirsch et al., Applied Physics Letters, 2008), whose shifts were 0.25 to 0.6 V in size (Sivasubramani et al., VLSI Symposium 2007).", "limits": "There is no silicon channel, gate metal or fixed charge, and the layer was put at the interface by hand. The potentials have no explicit long-range electrostatics. PET-MAD's energies favour large dipoles more than r²SCAN's do, so it probably exaggerates differences between layers. The slab's free faces can set its gap. The melt's height is fixed by an assumed volume for each oxide, which the added thickness mostly repeats.", "note": "This is one small glass. Its step scatters from glass to glass by 0.6 to 1.2 V, depending on the layer, so only the mean of many is a prediction. A state's shares are as our DFT code divides it among the atoms, and another division would give other shares.", "caution": "Some of these results are doubtful; see the notes after them.", "zero_of_the_shifts": "The blank only adds HfO₂ to HfO₂, which should shift nothing, yet its vacuum step lies 0.26 ± 0.05 V from that of the stack with no layer, for an unknown cause. So the zero of these shifts is unsure by about that much, and those from the blank were mostly more negative than the measured ones.", "threshold_shift_of_all_cells_V": {"mean": -0.905, "standard_error": 0.085, "cells": 127, "mean_from_the_stack_with_no_layer": -0.65}, "r2SCAN": {"vacuum_step_hafnia_less_silica_eV": -0.205, "slab_gap_eV": 3.818, "highest_filled_state_shares": {"O": 0.93, "Si": 0.0, "Hf": 0.05, "Dy": 0.01, "Sr": 0.01}, "lowest_empty_state_shares": {"O": 0.69, "Si": 0.25, "Hf": 0.01, "Dy": 0.02, "Sr": 0.03}, "threshold_shift_V": -0.821, "largest_force_left_eV_per_angstrom": 0.095, "dopants": {"Dy": {"effective_coordination_number": 5.82, "oxygen_bond_angstrom": 2.284, "share_of_its_oxygens_on_Si": 0.05, "share_of_its_oxygens_on_Hf": 1.0}, "Sr": {"effective_coordination_number": 4.93, "oxygen_bond_angstrom": 2.483, "share_of_its_oxygens_on_Si": 0.31, "share_of_its_oxygens_on_Hf": 0.69}}, "Si_O_Si_bridges": 46, "oxygens_on_one_Si": 4, "O_O_bonds": 0}, "structure_from_the_learned_potentials": {"cell_angstrom": [10.5, 10.5, 29.0], "elements": "O Si O Si O O O O O O Si O Si O O O O Si O Si O O O Si O O Si O O O O Si Si Si O O Si O Si O O O O O O O Si Si Si O Si O Si Si O Si O O O O Si O Si Si O O O O O O Si O O Hf O O O O O O O Hf O O Hf O O Hf Hf Hf Hf O O O O O Hf O O O O O Hf O Hf Hf Hf O Hf O Hf Hf O O O Hf O Hf Hf O O O O Hf O O O O O O Hf O O Hf O O Hf O O Hf Hf O O O Dy Sr Dy O O Sr O Dy O Sr Dy O O O O O O Sr", "tags": "100011000101101101011011100110011111000111001110001001111000010000000100112112122211122211122211212112212121122112112112212212222112221121122211111111111111111111", "positions_angstrom": [[1.028, 2.994, 10.296], [8.499, 0.38, 6.33], [6.005, 5.307, 7.923], [9.253, 5.872, 6.865], [6.813, 1.982, 12.014], [6.881, 3.825, 9.996], [2.183, 1.842, 8.111], [8.112, 10.235, 7.774], [0.698, 2.908, 6.191], [6.166, 9.027, 9.227], [9.8, 2.844, 7.038], [10.328, 6.933, 10.621], [0.976, 1.815, 9.205], [5.594, 0.103, 7.304], [2.681, 4.076, 11.862], [9.027, 0.696, 11.177], [1.512, 9.627, 7.78], [6.427, 8.497, 10.728], [10.091, 1.973, 8.374], [9.101, 7.496, 9.674], [4.331, 3.786, 9.619], [7.318, 10.379, 5.318], [6.801, 0.995, 9.646], [4.003, 4.49, 11.032], [6.9, 9.78, 11.659], [7.854, 5.862, 6.033], [1.434, 7.113, 6.016], [0.203, 9.238, 11.895], [2.916, 8.397, 9.709], [1.994, 0.681, 5.751], [9.397, 4.352, 7.404], [0.572, 7.605, 11.944], [10.14, 10.122, 10.636], [1.275, 3.115, 11.901], [0.02, 7.036, 13.3], [4.988, 8.079, 11.386], [5.011, 2.874, 6.115], [5.503, 6.865, 5.815], [4.252, 7.87, 5.823], [7.652, 7.408, 10.513], [2.232, 7.527, 11.975], [0.879, 0.424, 10.023], [9.069, 6.907, 8.129], [4.816, 9.271, 5.107], [9.443, 9.089, 9.614], [8.421, 7.32, 16.003], [6.79, 3.621, 11.633], [2.5, 8.381, 8.171], [2.096, 2.129, 6.507], [8.59, 2.023, 6.308], [3.496, 7.539, 10.947], [5.71, 4.23, 5.534], [5.738, 3.947, 8.799], [9.262, 3.871, 13.585], [7.971, 4.236, 12.535], [7.402, 0.746, 11.129], [0.134, 4.042, 12.643], [1.685, 7.072, 7.636], [0.053, 6.23, 5.897], [9.991, 10.393, 6.024], [1.025, 9.971, 6.25], [5.293, 4.202, 12.031], [6.66, 10.376, 8.486], [6.28, 5.552, 6.322], [3.852, 8.416, 7.29], [5.303, 1.534, 5.233], [3.381, 3.003, 6.081], [5.571, 2.79, 7.66], [1.128, 8.597, 5.421], [1.588, 1.852, 12.77], [5.718, 0.02, 5.681], [2.946, 6.941, 5.33], [8.697, 2.1, 19.273], [7.976, 8.943, 17.149], [6.48, 9.25, 22.073], [5.931, 8.46, 16.956], [3.247, 0.274, 18.177], [6.477, 4.003, 22.074], [3.276, 5.712, 18.201], [8.23, 3.677, 23.885], [8.23, 8.929, 23.886], [4.728, 5.118, 22.368], [3.361, 8.233, 17.855], [1.387, 10.468, 20.285], [10.071, 0.515, 19.58], [9.978, 9.252, 22.07], [1.236, 1.235, 23.833], [8.228, 10.366, 22.36], [9.844, 3.722, 19.82], [2.705, 1.499, 19.745], [10.44, 6.896, 15.309], [9.982, 1.277, 21.879], [4.73, 1.235, 23.832], [2.976, 4.004, 22.075], [0.896, 2.475, 19.971], [4.588, 2.058, 16.022], [4.73, 10.365, 22.361], [4.79, 0.287, 20.198], [1.227, 3.675, 23.893], [10.414, 6.526, 17.584], [8.309, 10.457, 15.946], [6.479, 6.528, 21.883], [2.978, 7.781, 23.464], [8.248, 5.092, 20.227], [2.978, 2.528, 23.46], [5.308, 3.581, 17.239], [9.979, 2.531, 23.461], [5.101, 7.911, 19.712], [2.718, 1.601, 16.603], [1.224, 8.928, 23.887], [1.229, 5.116, 22.367], [10.113, 7.117, 19.441], [2.231, 0.009, 15.633], [2.981, 1.281, 21.872], [1.433, 7.843, 19.632], [3.25, 6.924, 19.717], [4.724, 3.675, 23.888], [6.496, 6.302, 19.746], [4.879, 9.514, 18.457], [9.982, 4.0, 22.074], [8.222, 1.238, 23.83], [0.753, 5.272, 19.992], [1.235, 6.488, 23.836], [1.227, 10.368, 22.359], [6.648, 0.016, 18.209], [2.983, 6.531, 21.88], [2.977, 9.256, 22.078], [9.978, 6.527, 21.883], [8.23, 6.487, 23.838], [9.814, 4.084, 17.883], [6.743, 1.283, 19.749], [6.477, 1.278, 21.874], [4.73, 8.925, 23.886], [6.48, 7.779, 23.465], [3.064, 2.896, 18.298], [8.251, 10.402, 20.352], [9.979, 7.783, 23.462], [4.717, 5.44, 20.34], [8.015, 7.39, 18.906], [6.477, 2.53, 23.458], [8.231, 5.117, 22.365], [4.729, 6.485, 23.842], [1.487, 3.042, 15.978], [5.839, 2.842, 19.03], [4.48, 6.743, 16.667], [2.742, 4.279, 14.353], [1.491, 4.71, 17.532], [7.125, 3.351, 16.437], [0.305, 8.738, 15.645], [9.511, 2.121, 16.551], [6.147, 5.557, 17.856], [8.2, 5.314, 16.905], [9.32, 4.91, 14.859], [6.75, 1.463, 14.872], [1.4, 9.293, 17.438], [9.799, 9.197, 18.506], [3.83, 6.02, 10.584], [9.07, 2.357, 14.115], [4.535, 4.832, 15.777], [1.724, 6.01, 15.67], [0.658, 0.9, 17.837], [0.408, 0.181, 14.084]]}, "structure_after_r2SCAN": {"cell_angstrom": [10.5, 10.5, 29.0], "elements": "O Si O Si O O O O O O Si O Si O O O O Si O Si O O O Si O O Si O O O O Si Si Si O O Si O Si O O O O O O O Si Si Si O Si O Si Si O Si O O O O Si O Si Si O O O O O O Si O O Hf O O O O O O O Hf O O Hf O O Hf Hf Hf Hf O O O O O Hf O O O O O Hf O Hf Hf Hf O Hf O Hf Hf O O O Hf O Hf Hf O O O O Hf O O O O O O Hf O O Hf O O Hf O O Hf Hf O O O Dy Sr Dy O O Sr O Dy O Sr Dy O O O O O O Sr", "tags": "100011000101101101011011100110011111000111001110001001111000010000000100112112122211122211122211212112212121122112112112212212222112221121122211111111111111111111", "positions_angstrom": [[1.023, 3.022, 10.259], [8.499, 0.38, 6.33], [6.005, 5.307, 7.923], [9.253, 5.872, 6.865], [6.843, 2.014, 11.98], [6.897, 3.829, 9.963], [2.183, 1.842, 8.111], [8.112, 10.235, 7.774], [0.698, 2.908, 6.191], [6.19, 9.02, 9.222], [9.8, 2.844, 7.038], [10.395, 6.951, 10.571], [0.977, 1.82, 9.204], [5.594, 0.103, 7.304], [2.707, 4.048, 11.823], [9.05, 0.701, 11.162], [1.512, 9.627, 7.78], [6.464, 8.502, 10.728], [10.091, 1.973, 8.374], [9.137, 7.506, 9.671], [4.33, 3.788, 9.598], [7.318, 10.379, 5.318], [6.813, 1.002, 9.632], [4.019, 4.491, 11.013], [6.924, 9.797, 11.64], [7.854, 5.862, 6.033], [1.434, 7.113, 6.016], [0.231, 9.234, 11.872], [2.938, 8.394, 9.699], [1.994, 0.681, 5.751], [9.397, 4.352, 7.404], [0.615, 7.608, 11.919], [10.162, 10.124, 10.629], [1.281, 3.121, 11.866], [0.053, 6.996, 13.24], [5.024, 8.071, 11.378], [5.011, 2.874, 6.115], [5.503, 6.865, 5.815], [4.252, 7.87, 5.823], [7.694, 7.419, 10.515], [2.276, 7.538, 11.97], [0.898, 0.424, 10.006], [9.069, 6.907, 8.129], [4.816, 9.271, 5.107], [9.462, 9.102, 9.594], [8.467, 7.404, 15.869], [6.82, 3.647, 11.603], [2.5, 8.381, 8.171], [2.096, 2.129, 6.507], [8.59, 2.023, 6.308], [3.53, 7.542, 10.938], [5.71, 4.23, 5.534], [5.738, 3.947, 8.799], [9.288, 3.921, 13.516], [8.005, 4.3, 12.461], [7.425, 0.762, 11.114], [0.168, 4.082, 12.591], [1.685, 7.072, 7.636], [0.053, 6.23, 5.897], [9.991, 10.393, 6.024], [1.025, 9.971, 6.25], [5.325, 4.23, 11.99], [6.66, 10.376, 8.486], [6.28, 5.552, 6.322], [3.852, 8.416, 7.29], [5.303, 1.534, 5.233], [3.381, 3.003, 6.081], [5.571, 2.79, 7.66], [1.128, 8.597, 5.421], [1.555, 1.821, 12.684], [5.718, 0.02, 5.681], [2.946, 6.941, 5.33], [8.781, 2.241, 19.135], [8.047, 9.034, 17.012], [6.59, 9.448, 21.917], [5.99, 8.601, 16.777], [3.298, 0.403, 18.034], [6.587, 4.202, 21.919], [3.356, 5.847, 18.077], [8.34, 3.876, 23.73], [8.339, 9.127, 23.73], [4.837, 5.316, 22.212], [3.439, 8.365, 17.728], [1.491, 10.653, 20.12], [10.166, 0.643, 19.406], [10.088, 9.45, 21.914], [1.346, 1.433, 23.677], [8.338, 10.564, 22.204], [9.936, 3.844, 19.7], [2.842, 1.654, 19.6], [10.496, 6.949, 15.271], [10.091, 1.475, 21.723], [4.84, 1.433, 23.676], [3.086, 4.203, 21.919], [1.014, 2.635, 19.733], [4.623, 2.156, 15.879], [4.84, 10.563, 22.205], [4.886, 0.438, 20.027], [1.337, 3.873, 23.737], [10.463, 6.623, 17.46], [8.441, 10.539, 15.806], [6.589, 6.726, 21.728], [3.088, 7.979, 23.309], [8.37, 5.293, 20.065], [3.088, 2.726, 23.304], [5.318, 3.696, 17.116], [10.089, 2.729, 23.305], [5.195, 8.065, 19.545], [2.749, 1.687, 16.45], [1.334, 9.126, 23.731], [1.338, 5.314, 22.212], [10.172, 7.232, 19.314], [2.281, 0.094, 15.492], [3.091, 1.48, 21.717], [1.492, 7.983, 19.457], [3.324, 7.086, 19.566], [4.834, 3.874, 23.733], [6.566, 6.452, 19.607], [4.955, 9.654, 18.288], [10.092, 4.198, 21.918], [8.332, 1.436, 23.674], [0.849, 5.414, 19.852], [1.345, 6.686, 23.681], [1.337, 10.566, 22.204], [6.734, 0.148, 18.036], [3.093, 6.729, 21.725], [3.087, 9.454, 21.922], [10.088, 6.725, 21.727], [8.34, 6.685, 23.683], [9.876, 4.223, 17.775], [6.839, 1.413, 19.59], [6.587, 1.476, 21.718], [4.84, 9.123, 23.73], [6.59, 7.977, 23.309], [3.191, 3.038, 18.114], [8.344, 10.546, 20.194], [10.089, 7.982, 23.306], [4.808, 5.605, 20.186], [8.072, 7.509, 18.696], [6.587, 2.728, 23.302], [8.34, 5.315, 22.21], [4.839, 6.683, 23.687], [1.52, 3.151, 15.868], [5.919, 2.968, 18.898], [4.545, 6.861, 16.529], [2.767, 4.408, 14.283], [1.575, 4.791, 17.462], [7.151, 3.451, 16.335], [0.384, 8.784, 15.531], [9.546, 2.301, 16.436], [6.175, 5.684, 17.718], [8.233, 5.426, 16.83], [9.353, 4.935, 14.8], [6.777, 1.501, 14.841], [1.463, 9.384, 17.323], [9.872, 9.295, 18.384], [3.845, 6.021, 10.567], [9.077, 2.401, 14.003], [4.579, 4.938, 15.642], [1.799, 6.096, 15.612], [0.678, 0.984, 17.637], [0.331, 0.235, 14.072]]}, "notes_on_the_results": {"known_limit": "Where our DFT code holds a lanthanide's 4f shell in the core, it uses pslibrary's PAW files with an added f projector. That projector was set by agreement with VASP, so a repeat in VASP isn't wholly independent. "}, "run_times": ["melt and quench of 2 cells with the learned potential PET-MAD, 64 runs (162 atoms): 2,756 to 5,917 s each on 4 vCPUs (AMD EPYC, Intel Xeon).", "r²SCAN relaxation in our DFT code, 128 runs (162 atoms): 117 to 657 s each on 16 vCPUs (AMD EPYC, Intel Xeon).", "HSE06 single point in our DFT code, 3 runs (162 atoms): 577 to 1,061 s each on 16 vCPUs (AMD EPYC, Intel Xeon)."]}